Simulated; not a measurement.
{"formula": "RbPuVS4", "space_group": "P2_1/m", "property": "band gap", "method": {"name": "HSE06, without phonons or spin–orbit coupling", "program": "dft", "known_error": "We have no test on such magnets, and in our tests on four magnetic dioxides of actinides HSE06 missed the measured gap by 0.3 eV on average."}, "notes": ["The least direct gap is taken within one spin.", "HSE06's band edges were sought on its k-mesh, at points where the ground state's bands lie at or near their edges, and where its own levels pointed to a narrower gap. So a place that symmetry doesn't fix is usually taken from those bands, and is only rough.", "HSE06 can open a false gap in a magnetic chalcogenide, pnictide or intermetallic compound of V, Cr, Fe, Co or Ni that is really a metal, or make a real gap far too wide: in one of our tests three times the measured one.", "Spin–orbit coupling, which is left out, splits a partly filled f shell, and may change this gap markedly.", "Coordinates of k are in the reciprocal axes of the conventional cell.", "The remaining notes are on the crystal's structure and ground state.", "A partly filled 5f shell has several states in r²SCAN, and a calculation can end in one that is up to 0.1 eV per atom above the lowest, with another gap and another ranking of the magnetic orders.", "r²SCAN puts the filled 5f levels of plutonium too high and the empty ones too low, so the real gap may be much wider than r²SCAN's.", "r²SCAN+rVV10 can choose the wrong magnetic order, or give one to a crystal that really has none."], "caution": "Some of these results are doubtful; see the notes after them.", "values": {"band_gap_eV": 1.53, "gap_type": "indirect", "valence_top_at": "near k = (0.47, 0.24, −0.08)", "conduction_bottom_at": "zone-boundary point k = (0.5, 0, 0)", "least_direct_gap_eV": 1.62, "least_direct_gap_at": "near k = (0.47, 0.24, −0.08)", "band_gap_with_spin_orbit_eV": null}, "structure": {"cell": {"a": 6.498, "b": 6.543, "c": 8.932, "beta": 108.62}, "sites": [["Rb", "2e", 0.2369, 0.25, 0.4389], ["Pu", "2e", 0.2718, 0.25, 0.9462], ["V", "2e", 0.7203, 0.25, 0.8281], ["S", "2e", 0.9226, 0.25, 0.0723], ["S", "2e", 0.9139, 0.25, 0.6679], ["S", "4f", 0.4917, 0.5077, 0.7916]], "relaxed_in": "r²SCAN+rVV10", "starting_structure": "a calculated one from the Alexandria database"}, "ground_state": {"method": "r²SCAN+rVV10", "program": "dft", "energy_above_hull_meV_per_atom": 58, "band_gap_eV": 0.19, "band_gap_with_spin_orbit_eV": 0.15, "magnetic_order": "ferromagnetic", "kind_of_order_is_decided_in_this_method": false}, "notes_on_the_results": {"notes": ["At their nearest, the two edges' k-points lie 0.24 Å⁻¹ apart.", "Both edges belong to the majority spin.", "HSE06's state is the lower of two that were found with the d or f orbitals filled differently, by 2 meV per atom.", "HSE06 with spin–orbit coupling isn't set up here for magnets. The change that the coupling makes in r²SCAN+rVV10 would leave a gap of 1.48 eV, but what it does to this partly filled shell there needn't hold in HSE06.", "The remaining notes are on the crystal's structure and ground state.", "The ground state's moments on plutonium are the spins alone, without the orbital moments that spin–orbit coupling brings. The real moments on plutonium, and their order, may be quite different, or they may vanish.", "The magnetic order is undecided, since the states that were compared may fill their orbitals differently."]}, "run_times": {"this_property": ["HSE06 single point with band energies, 2 runs (14 atoms, 24 k-points, bands at 7 k-points, spin-polarised): 12 to 22 min each on 16 vCPUs (Intel Xeon).", "PBEsol+U single point, 2 runs (14 atoms, 12 k-points, spin-polarised): 29 to 59 s each on 4 vCPUs (Intel Xeon).", "PBEsol+U search for the lowest filling of the orbitals (14 atoms, 12 k-points, spin-polarised, light settings): 10 min on 4 vCPUs (Intel Xeon).", "Together these used 9.8 vCPU-hours."]}}